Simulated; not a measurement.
{"formula": "InGeTaO6", "space_group": "P-31c", "property": "spin–orbit splittings at the band edges", "method": {"name": "r²SCAN with spin–orbit coupling", "program": "dft", "known_error": "In our tests on 11 semiconductors with no atom heavier than tellurium, r²SCAN's split-off energies were typically 5% under the measured ones (in Carrier and Wei, arXiv:cond-mat/0403409), while its gaps are usually too narrow, and its spin splittings have had only one test against measurement (Sakano et al., arXiv:1205.3005)."}, "notes": ["The bands, and so the gap, were made self-consistent with spin–orbit coupling, with no atom moved.", "The crystal has an inversion, which with time reversal keeps every level twofold, so no band's spins are split.", "Coordinates of k are in the reciprocal axes of the conventional cell.", "The remaining notes are on the crystal's structure and ground state.", "In a wide-gap oxide of Ti, V, Nb, Ta, Mo or W, the gap in r²SCAN is typically 0 to 15% below the measured edge of absorption, by our tests."], "structure": {"cell": {"a": 5.074, "c": 9.168}, "sites": [["In", "2b", 0, 0, 0], ["Ge", "2c", "1/3", "2/3", 0.25], ["Ta", "2d", "2/3", "1/3", 0.25], ["O", "12i", 0.0131, 0.3636, 0.1361]], "relaxed_in": "r²SCAN", "starting_structure": "a calculated one from the Alexandria database"}, "values": {"r²SCAN_gap_without_the_coupling_eV": 3.68, "r²SCAN_gap_with_the_coupling_eV": 3.69, "valence_top_at": "near k = (0.21, 0.04, 0)", "conduction_bottom_at": "Γ", "valence_spin_splitting_meV": 0, "valence_spin_splitting_coefficient_α_eV_Å": 0, "conduction_spin_splitting_meV": 0, "conduction_spin_splitting_coefficient_α_eV_Å": 0}, "ground_state": {"method": "r²SCAN", "program": "dft", "energy_above_hull_meV_per_atom": 75, "magnetic_order": "none"}, "notes_on_the_results": {"notes": ["Without the coupling, neither edge is a threefold level that lies clear of the other bands, so no split-off energy is given."]}, "run_times": {"this_property": ["r²SCAN+SOC single point with band energies (18 atoms, 48 k-points, with a search for the band edges over many further k-points): 15 s on 16 vCPUs (AMD EPYC)."]}}